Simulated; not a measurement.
{"formula": "C9H7FO4", "space_group": "P-1", "property": "refractive index and optical absorption", "method": {"name": "r²SCAN+rVV10 by independent particles, moved to HSE06's gap, without excitons, local fields, phonons or spin–orbit coupling", "program": "dft", "known_error": "In our tests on three crystals of molecules or rare-gas atoms the refractive index was 6 to 9% too high, partly because their relaxed cells are denser than the measured ones."}, "notes": ["Local fields, which are strong in a molecule or a molecular ion, would lower the index most along its bonds, and can halve the birefringence, though they hardly changed a carbonate's.", "The onsets rest on HSE06's gap, which is too narrow in such crystals, and leave out excitons, which lower a real edge and so take back much of that error, or reverse it. In our two tests, that gap lay 0.3 and 0.4 eV above the measured edge of absorption.", "Coordinates of k are in the reciprocal axes of the conventional cell.", "The remaining notes are on the crystal's structure and ground state.", "In a crystal of molecules, the gap in r²SCAN+rVV10 was typically 35 to 45% narrower than by G₀W₀ in our tests."], "structure": {"cell": {"a": 7.385, "b": 7.102, "c": 8.171, "alpha": 98.04, "beta": 107.69, "gamma": 98.57}, "sites": [["C", "2i", -0.0056, 0.4435, 0.2785], ["C", "2i", 0.0605, 0.7027, 0.8715], ["C", "2i", 0.0759, 0.2759, 0.0441], ["C", "2i", 0.1778, 0.5603, 0.3427], ["C", "2i", 0.255, 0.8301, 0.9326], ["C", "2i", 0.2605, 0.3897, 0.1064], ["C", "2i", 0.2639, 0.0939, 0.468], ["C", "2i", 0.3116, 0.5325, 0.2568], ["C", "2i", 0.49, 0.3447, 0.682], ["H", "2i", 0.1124, 0.5336, 0.6591], ["H", "2i", 0.152, 0.1807, 0.4455], ["H", "2i", 0.2183, 0.6732, 0.4582], ["H", "2i", 0.2575, 0.0048, 0.3466], ["H", "2i", 0.2485, 0.0063, 0.5642], ["H", "2i", 0.3609, 0.3703, 0.0357], ["H", "2i", 0.4675, 0.9257, 0.8579], ["O", "2i", 0.3371, 0.8324, 0.8107], ["O", "2i", 0.3322, 0.9256, 0.0828], ["O", "2i", 0.3742, 0.3562, 0.7595], ["O", "2i", 0.4531, 0.2199, 0.5323], ["F", "2i", 0.0312, 0.1404, 0.899]], "relaxed_in": "r²SCAN+rVV10", "starting_structure": "a measured one from the Crystallography Open Database"}, "values": {"refractive_index_at_long_wavelengths": 1.74, "electronic_permittivity": 3.02, "refractive_index_at_589_nm": 1.79, "refractive_index_at_589_nm_by_polarisation": {"at 33° from b": 1.47, "at 32° from c": 1.87, "at 44° from a": 1.99}, "birefringence_at_long_wavelengths": 0.446, "birefringence_at_589_nm": 0.513, "abbe_number": 19, "onset_of_direct_absorption_at_1_per_μm_eV": 4.24, "onset_above_band_gap_eV": 0.1, "onset_of_direct_absorption_at_10_per_μm_eV": 4.35, "direct_absorption_at_589_nm_per_μm": 0, "efficiency_of_an_ideal_solar_cell_0.5_μm_thick_by_direct_absorption_percent": 0.0}, "ground_state": {"method": "r²SCAN+rVV10", "program": "dft", "energy_above_hull_meV_per_atom": 225, "magnetic_order": "none"}, "notes_on_the_results": {"notes": ["Every transition is moved up by 0.81 eV, which makes the least direct gap 4.14 eV, as in HSE06. That is also its band gap.", "The transition across r²SCAN+rVV10's least direct gap, at the zone-boundary point k = (0.5, −0.5, 0), is forbidden or nearly so: its Kane energy 2|p|²/m is under 0.01 eV. The first transition at that point whose mean Kane energy is 1 eV or more lies 0.57 eV higher.", "Some polarisation reaches 1 per μm at 4.20 eV, and at 4.54 eV all of them do, a spread of 0.35 eV. The first polarisation lies at 30° from a and the last at 27° from b, 88° apart.", "Up to 11 eV, the mean ε₂, smoothed by 0.1 eV, has 5 peaks, of which the lowest in energy and the most prominent are 4.5 at 4.6 eV, 2.9 at 6.2 eV, 1.9 at 8.3 eV and 0.96 at 9.5 eV.", "The remaining notes are on the crystal's structure and ground state.", "Its volume ends 11% smaller and its cell's b ends 6% shorter than in the measured structure from which it began. The calculation leaves out thermal and zero-point expansion."]}, "run_times": {"this_property": ["HSE06 single point with band energies (42 atoms, 18 k-points, bands at 6 k-points): 19 s on 16 vCPUs (AMD EPYC).", "r²SCAN+rVV10 single point with independent-particle optics (42 atoms, 48 k-points, 173 bands, k·p interpolation between the k-points): 32 s on 16 vCPUs (AMD EPYC).", "r²SCAN+rVV10 single point with independent-particle optics (42 atoms, 48 k-points, 1 k-point for the optics, 59 empty bands): 26 s on 16 vCPUs (AMD EPYC).", "Together these used 21 vCPU-minutes."]}}